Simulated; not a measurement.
{"material": "amorphous Zr₇₀Cu₃₀", "nominal_atomic_percent": {"Cu": 30.0, "Zr": 70.0}, "how_its_cells_were_made": "The learned potential PET-MAD-S 1.6 cooled 6 melts of about 100 atoms (starting temperature 1800 to 2000 K) at 14 to 16 K/ps, with its pressure corrected to DFT's, to 45% of their starting temperature, and then to 300 K in a few ps. VASP, in r²SCAN at one k-point, without spin, then relaxed each glass's atoms and volume at 0 K. So fast a quench leaves more disorder than a real glass has, and the composition may really crystallise or unmix.", "cells": 6, "density": {"method": "The volume that VASP's r²SCAN gave after the learned potential's quench.", "known_error": "Against 31 measured amorphous metals it was 3% high on average, and its root-mean-square error in a change was 9%.", "g_per_cm3": 6.97}, "resistivity": {"method": "Calculated by the Kubo–Greenwood formula, in r²SCAN without spin, by our plane-wave PAW DFT code, at 500 eV on a shifted 3×3×3 mesh. The formula's delta function is broadened to a half-width of 0.1 eV at 1/e of its height. The cells' conductivities are averaged over the axes and then over the cells. The structure is VASP's relaxed one, with no thermal motion, so the temperature enters only by the Fermi function. Spin–orbit coupling, localisation beyond the cell, and a real sample's impurities, voids and surfaces are left out.", "known_error": "It narrowly missed our bar on 93 measured amorphous metals with under 40% of Mn, Fe and Co. It was about 10% low on average, and the root-mean-square error of the logarithm was 26% (32% among films), against 53% for one constant. By a split made afterwards, the 71 that are based on transition metals give 21% against 28%, with 83% of clearly different pairs in the right order, where our bar is 85%. All ten that measure over 300 µΩ cm came out at 0.4 to 0.7 of that. Only one of the 93 held nitrogen, and none was a boride or phosphide of an early transition metal.", "numerical_tests": "In tests on other cells, a 4×4×4 mesh moved seven resistivities by −2 to +7%. In PBEsol, 200 atoms moved three glasses' by about 1%, and raised a better conductor's by 19%. Our own sum on VASP's matrix elements agreed within 3% in three cells, in r²SCAN and PBEsol.", "cautions": ["Some of these results are doubtful; see the notes after them."], "at_300_k_microohm_cm": 159.0, "its_standard_error_over_the_cells": 3.0, "by_cell_microohm_cm": {"1": 171.0, "2": 161.0, "3": 152.0, "4": 153.0, "5": 160.0, "6": 158.0}, "at_other_broadenings_microohm_cm": {"0.05 eV": 164.0, "0.2 eV": 155.0, "0.4 eV": 150.0}, "notes_on_the_results": {"cautions": ["In cells 1 and 2, the program found no broadening at which the conductivity is level at 300 K.", "Among the checked alloys that were calculated at 100 to 200 µΩ cm, one constant did as well as this method (22%), so a small difference from another such alloy may not be real."]}}, "thermal_conductivity": {"method": "The electrons' part is from the same Kubo–Greenwood sums, in r²SCAN without spin, by our plane-wave PAW DFT code. The vibrations' part is by the harmonic theory of Allen and Feldman, in r²SCAN without spin, by our plane-wave PAW DFT code. That relaxed the atoms of cells 1 and 2 again, and found the force constants by perturbation theory, at 500 eV and Γ with the levels smeared by 0.2 eV. They were interpolated to 4×4×4 wavevectors, and the theory's delta function was given a standard deviation of 0.45 to 0.46 meV. The structure is frozen at every temperature. Anharmonicity and the long free paths of sound waves are left out.", "known_error": "It failed our check on 17 totals from laboratories, with a root-mean-square error of the logarithm of 44%, against 42% for a guess from one resistivity for all. Without one paper's three Fe–Sn films, whose values are indirect, those are 27 and 39%. By a split made afterwards, the seven non-magnetic ones, all bulk glasses of Zr or Pd, give 9 and 15%, but are too few to judge by. The electrons' part has the resistivity's error. In five non-magnetic glasses the vibrations' part was 0.4 to 0.8 of what the measured total leaves after the Wiedemann–Franz law. Only room temperature was compared.", "cautions": ["Some of these results are doubtful; see the notes after them."], "total_at_300_k_w_per_m_k": 5.23, "electrons_part_at_300_k_w_per_m_k": 4.62, "their_lorenz_number_v2_per_k2": 2.45e-08, "vibrations_part_at_300_k_w_per_m_k": 0.61, "total_by_temperature_w_per_m_k": {"100 K": 2.04, "150 K": 2.87, "200 K": 3.67, "250 K": 4.45, "300 K": 5.23, "400 K": 6.79, "500 K": 8.37, "600 K": 9.97}, "notes_on_the_results": {"cautions": ["In cells 1 and 2, some interpolated modes away from Γ are imaginary, and are left out."]}}, "thermopower": {"method": "The same Kubo–Greenwood sums, in r²SCAN without spin, by our plane-wave PAW DFT code.", "known_error": "It isn't converged in the mesh or the broadening, and halving or doubling that flipped its sign in about a third of 270 alloys. In three papers' nine glasses, eight of them based on Ca or Ga, its sign was right, and its root-mean-square error was 4 µV/K, against 6 for guessing zero. It didn't follow their changes with composition.", "at_300_k_microvolt_per_k": 1.8, "its_standard_error_over_the_cells": 0.5, "at_other_broadenings_microvolt_per_k": {"0.05 eV": 0.1, "0.2 eV": 1.7}}, "density_of_states": {"method": "Our sums over the same levels, in r²SCAN without spin, by our plane-wave PAW DFT code, each broadened by exp(−x²/s²) with s = 0.15 eV, and counting both spins.", "known_error": "It wasn't checked against measurements. A measured Sommerfeld coefficient is larger than the bare one, by the electrons' coupling to vibrations and spins.", "at_the_fermi_level_per_ev_and_atom": 0.97, "bare_sommerfeld_coefficient_mj_per_k2_and_mole_of_atoms": 2.3, "by_depth_below_the_fermi_level_per_ev_and_atom": {"0.5 eV": 1.14, "1 eV": 1.11, "1.5 eV": 0.84, "2 eV": 0.75, "2.5 eV": 0.7, "3 eV": 1.44, "3.5 eV": 2.57, "4 eV": 2.11, "4.5 eV": 0.47, "5 eV": 0.23, "5.5 eV": 0.15, "6 eV": 0.1, "6.5 eV": 0.06, "7 eV": 0.05, "7.5 eV": 0.0, "8 eV": 0.0}}, "thermodynamics": {"method": "Our harmonic sums over the modes of cells 1 and 2, in r²SCAN without spin, by our plane-wave PAW DFT code, at constant volume and with no part for electrons or spins.", "known_error": "They weren't checked against measurements. They leave out anharmonicity, expansion, the glass transition and the configurational entropy.", "heat_capacity_j_per_g_k": {"100 K": 0.218, "150 K": 0.258, "200 K": 0.275, "250 K": 0.284, "300 K": 0.289, "400 K": 0.294, "500 K": 0.296, "600 K": 0.298}, "vibrational_entropy_at_300_k_j_per_k_and_mole_of_atoms": 38.6, "zero_point_energy_mev_per_atom": 25.2}, "run_times": ["r²SCAN ground state and Kubo–Greenwood sums in our DFT code, 6 runs (100 atoms): 371 to 437 s each on 16 vCPUs (AMD EPYC).", "r²SCAN relaxation, perturbation theory and Allen–Feldman sums in our DFT code, 2 runs (100 atoms): 3,638 to 3,663 s each on 16 vCPUs (AMD EPYC)."]}